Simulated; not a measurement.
{"formula": "Sr3Fe3SbSi2O14", "space_group": "P321", "property": "electric field gradients and quadrupole couplings", "method": {"name": "r²SCAN+U (U = 2.5 eV on Fe)", "program": "dft", "known_error": "In our tests on 74 crystals, none a known magnet or with a U, 83 quadrupole couplings lay typically 10% from the measured ones, but small ones can be far off, and in four salts with nearly degenerate d orbitals Fe's Mössbauer splittings were mostly 1.6 to 3 times too large."}, "notes": ["The gradients are for atoms at rest. Vzz is the tensor's principal value of largest size. A coupling is the size of eQVzz/h, for the isotope's tabulated quadrupole moment Q (Stone, IAEA, INDC(NDS)-0833, 2021). A site's number counts its element's sites in the structure's order.", "Spin–orbit coupling is left out, which can move the gradients at and beside Sb. In our tests it moved some heavy elements' by next to nothing, and Bi's in Bi₂Se₃ by over half.", "The remaining notes are on the crystal's structure and ground state.", "In our tests on oxides, the gap in r²SCAN with a U missed measured ones by 0.5 eV on average, and was about as often too wide as too narrow.", "r²SCAN+U can choose the wrong magnetic order, or give one to a crystal that really has none."], "caution": "Some of these results are doubtful; see the notes after them.", "structure": {"cell": {"a": 8.329, "c": 5.166}, "sites": [["Sr", "3e", 0.4323, 0, 0], ["Fe", "3f", 0.7515, 0, 0.5], ["Sb", "1a", 0, 0, 0], ["Si", "2d", "1/3", "2/3", 0.4627], ["O", "2d", "1/3", "2/3", 0.7726], ["O", "6g", 0.0888, 0.2201, 0.7731], ["O", "6g", 0.1679, 0.6932, 0.3315]], "relaxed_in": "r²SCAN+U (U = 2.5 eV on Fe)", "starting_structure": "a calculated one from the Materials Cloud three-dimensional crystals database, as copied in the data set Massive Atomic Diversity"}, "values": {"sites": {"Sr": {"Vzz_1e21_V_per_m2": -2.42, "asymmetry": 0.99, "isotope": "87Sr", "quadrupole_coupling_size_MHz": 17.9, "highest_NQR_line_MHz": 2.73}, "Fe": {"Vzz_1e21_V_per_m2": -6.53, "asymmetry": 0.12}, "Sb": {"Vzz_1e21_V_per_m2": -3.0, "asymmetry": 0.04, "Vzz_axis": "along c", "isotope": "121Sb", "quadrupole_coupling_size_MHz": 39.4, "highest_NQR_line_MHz": 11.8}, "Si": {"Vzz_1e21_V_per_m2": -2.74, "asymmetry": 0.0}, "O1": {"Vzz_1e21_V_per_m2": 3.72, "asymmetry": 0.0, "isotope": "17O", "quadrupole_coupling_size_MHz": 2.3, "highest_NQR_line_MHz": 0.691}, "O2": {"Vzz_1e21_V_per_m2": 6.86, "asymmetry": 0.37, "isotope": "17O", "quadrupole_coupling_size_MHz": 4.25, "highest_NQR_line_MHz": 1.24}, "O3": {"Vzz_1e21_V_per_m2": 4.77, "asymmetry": 0.39, "isotope": "17O", "quadrupole_coupling_size_MHz": 2.95, "highest_NQR_line_MHz": 0.862}}}, "ground_state": {"method": "r²SCAN+U", "program": "dft", "energy_above_hull_meV_per_atom": 0, "magnetic_order": "ferrimagnetic", "kind_of_order_is_decided_in_this_method": false}, "notes_on_the_results": {"notes": ["By Löwdin's projections, Sb's p orbital along the axis of Vzz holds 0.62 electrons, and the two across it 0.58 each on average. These counts move charge from anions to cations, so they compare only between sites with like neighbours, and to about 0.03 electron. So small an imbalance says little about the gradient.", "The gradients are those of the magnetic state, whose order, uneven filling of the orbitals or slight distortion can give a site a gradient or an asymmetry that the structure's symmetry forbids. Where it makes a site's atoms differ, the largest is given. Vzz runs from −2.42 to +2.40 at Sr. An NQR line leaves out the hyperfine field of that order, which would split it.", "Where the asymmetry is near 1, Vzz's sign and axis say little.", "The remaining notes are on the crystal's structure and ground state.", "The magnetic order is undecided, since most of the net moment is that of Fe spins, alone or in chains or layers, on which the other spins' couplings largely cancel, and no order was obtained that differs only in that these alternate.", "A non-collinear magnetic order, of which none was calculated, is likely to be lower."]}, "run_times": {"this_property": ["r²SCAN+U single point with electric field gradients (23 atoms, 288 k-points, spin-polarised): 2.5 min on 16 vCPUs (Intel Xeon).", "r²SCAN+U single point (23 atoms, 288 k-points, spin-polarised): 3.3 min on 16 vCPUs (Intel Xeon).", "Together these used 94 vCPU-minutes."]}}